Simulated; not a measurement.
{"title": "A matched pair for the selective deposition of Ru: Ru(EtCp)₂, with Hacac as the inhibitor, on oxidised Ru and on SiOCH", "precursor": "Ru(EtCp)₂ [bis(ethylcyclopentadienyl)ruthenium]", "inhibitor": "Hacac [acetylacetone (enol)]", "co-reactant": "H₂ [hydrogen]", "series": ["Selective deposition: Ru(EtCp)₂ [bis(ethylcyclopentadienyl)ruthenium], after Hacac [acetylacetone (enol)], on two surfaces. The first is each member in turn, and the second is methylated amorphous SiO₂ (a model of SiOCH), with 2.8 Si–CH₃ and 1.4 OH per nm²", "Selective deposition: Ru(EtCp)₂ [bis(ethylcyclopentadienyl)ruthenium], after each inhibitor, on two surfaces. The first is a disordered RuO₂ layer on Ru(0001), with 3.8 OH per nm² (a model of ruthenium's native oxide), and the second is methylated amorphous SiO₂ (a model of SiOCH), with 2.8 Si–CH₃ and 1.4 OH per nm²"], "method": "Plane-wave PAW DFT, on periodic slabs. Learned potentials quenched any glass and proposed the poses and paths, and r²SCAN+rVV10 refined the lowest, so it gives the structures, bond lengths and charges. The other functionals' energies are single points on those structures, with hybrids only where the slab has a gap. A lower pose or path may exist, and only a few sorts of first reaction were searched. On a layer those were up to three sorts at what is left of the surface, and one attack on the inhibitor.", "known_errors": "Such calculations failed our test of whether they predict a measured selectivity. A kinetic rule, which we fixed beforehand, turned their energies into a call of growth on one surface, on the other, or with no selectivity. It was right for 22 of 50 published cases (44%), where always saying “no selectivity” is right for 25. Of the 25 selective cases it got 6 and had 3 backwards, and it called 9 of the other 25 selective. Where all the functionals agreed it was right for 19 of 38. On 24 further cases it got 11, as does that same guess. This tests the slabs, the energies and that rule together, and says nothing of any one energy's accuracy. The simpler comparisons of rates that are given here weren't tested themselves, and neither they nor the methods' agreement should be read as a forecast of whether or where a film grows. Each surface is one small, ideal patch, which is taken to stay as it is. A rate is that of the most reactive site that was found, however scarce, so a face with few such sites can seem as reactive as one with many. Steps, grain boundaries, dirt, later reactions, the precursor's decomposition in the gas and the growth of nuclei are left out, so a ratio of first steps' rates isn't a film's selectivity. This method's transition states missed our check against measurements: r²SCAN+rVV10 put 18 of 19, mostly of small molecules on silicon and metals, lower against the gas than experiments do, and was off by 0.38 eV on average (76% of their mean size, or 3.7 decades in a rate at 250 °C), and rev-vdW-DF2 by 0.30 eV (59%). A second check judged r²SCAN+rVV10's mean errors by pass marks that we fixed beforehand. Its measurements are mostly of small molecules, and its desorptions mostly of weakly bound ones, near 200 K. The 55 free-energy barriers to desorption from metals were 22% off, mostly too high, which passes, but is no better than guessing one value for all (rev-vdW-DF2 was 30% off, mostly too low, and misses). Without Au and Ag r²SCAN+rVV10's error is 32%, which would miss. The 31 on bare oxides and graphite were 18% off, which passes (rev-vdW-DF2 was 29% off, and misses). The 20 prefactors of desorption were 1.5 decades off, mostly too high, which only just passes, but is no better than guessing one value for all. The 16 free-energy barriers to a first reaction on metals were 26% off, mostly too low, which misses (rev-vdW-DF2 was 26% off, mostly too low, and misses). The 14 free-energy barriers to a layer's decomposition on metals were 51% off, mostly too high, which misses, and is no better than guessing one value for all (rev-vdW-DF2 was 50% off, and misses). The worst was four times too high, in a perfect layer that left its fragments no free site, and 3 more layers gave no value. The 10 chances that a precursor reacts at a collision were 4.2 decades off, too high in 8, which misses, and is no better than guessing one value for all (rev-vdW-DF2 was 4.0 decades off, too high in 8, and misses). About half of those references are our estimates from the dose that saturates a face, whereas the calculation is for its best site. The 12 chances that H₂ or CH₄ reacts at a collision with a metal were 1.6 decades off, too high in 12, which passes (rev-vdW-DF2 was 1.0 decades off, too high in 10, and passes). The 43 full layers' densities were 27% off, which misses. On metals the outcome was right for 42 of 43 molecules that react on heating, and 18 of 27 that leave whole, which misses. Another 5 of its slowest cases hadn't ended. No rate was checked for a precursor of Mo, Ru or Hf, on a native oxide, or for any precursor on a layer. The SiOCH slab may not be in its lowest form. ", "definitions": "Energies are electronic ones, in eV, with no zero-point term. A binding energy, a top and a reaction energy count from the surface and the molecule apart, and are negative where they lie lower. A reaction's top is its highest saddle, or what stands in for one, and its products may lie higher still. Its barrier is that top above the whole molecule's bound state, as it's given. No barrier was searched between that state and the gas or a path's start, so the desorption barrier is taken as the binding's size. A reaction's values are those of the site where its path was followed, and its product may lie lower at another. A table of the fastest reaction's rates takes each method's own fastest at each temperature. But on a layer each reaction's way in from the gas was followed too, and gives the top where it's the harder step. A layer's loss counts from the intact layer, with any co-reactant apart. It's that of one of the better-held molecules, so a weaker one may go sooner, and the last ones later. A method that has no value for it is given r²SCAN+rVV10's in the fates. Those and the uptakes are a freshly dosed layer's, before any co-reactant. A star marks what is bound to the surface, and ·H a molecule or ligand that has taken up a hydrogen.", "rates": {"about": "Rates are by transition-state theory, from each named method's energies on r²SCAN+rVV10's structures, with a value for each temperature. The spread is the range of the methods' logarithms. rev-vdW-DF2 and optB88-vdW are close kin, so their agreement shows little. Gases are ideal, with their translation, rigid rotation, symmetry number and spin. Calculated vibrations are r²SCAN+rVV10's harmonic ones, of the whole molecule and of the surface's light atoms that it engages. A small imaginary one counts as real, and any under 50 cm⁻¹ is raised to that. Estimated vibrations come from a rule of ours, which turns a gas's rigid motions into soft vibrations and is fitted to calculated ones, so their prefactors are only typical ones. On 919 calculated states, most of them outside that fit, it misses the free energy's thermal part by 12% on average (about 13-fold in a rate at 280 °C), and by far more with bulky ligands, so it's shifted to match a like calculated state where there is one. For a bulky precursor that is bonded or reacting on an insulator's layer, that shift instead comes from fits of ours to how tightly its structure is held, made on about 4,000 calculated states. With each face left out in turn, they miss those states' thermal part by 5% on average (about threefold in a rate at 250 °C). They're less sure in the most crowded states, and at a top that is no saddle. On a conductor's layer the same fits are used, and are less sure, since they were made on insulators. They're corrected there by half of their mean miss on the clean face, for that precursor or else for others. Every site is taken to cover 0.2 nm², to match the calculated one, to ignore its neighbours and to trap each molecule that strikes it while it's empty. Desorption follows from that by detailed balance. “At once” marks a constant over kT/h, about 10¹³ s⁻¹, where this theory fails and no spread is given. A reaction's rate is how fast an unreacted site is converted for good, if that were its only reaction. A product can fall back until its by-product leaves, or until a further step uses it up, which is assumed to take a second. Only the time that a site spends unreacted is counted, so a rate can exceed that step's. A layer's group that leaves as a molecule counts as lost only once it's in the gas. The rate includes the wait for a molecule, so it can't exceed the collisions, and methods that all reach that limit may still differ on the barrier. Tunnelling, other conformers and a weakly bound molecule's free gliding are left out, so the spread isn't the whole error. These are single steps on an ideal face, and not rates of growth.", "celsius": [150, 250, 350], "pressures_Pa": {"precursor": 10, "inhibitor": 100, "co-reactant": 100}}, "surfaces": {"oxidised Ru": {"is": "a disordered RuO₂ layer on Ru(0001), with 3.8 OH per nm² (a model of ruthenium's native oxide)", "note": "This is one patch of 1.6 nm², whose sites differ from each other and from other patches', and it has many forms of much the same energy. Its thickness and oxygen content were set, and not calculated. In r²SCAN+rVV10 some of its Ru have weak moments, which weren't checked against a measurement.", "work_function_eV": {"r²SCAN+rVV10": 5.54}}, "SiOCH": {"is": "methylated amorphous SiO₂ (a model of SiOCH), with 2.8 Si–CH₃ and 1.4 OH per nm²", "note": "This is one patch of 1.5 nm² of one glass, whose sites differ from each other and from other patches'. It has strained small rings, and hollows about 5 Å deep. Its methyls are all on top, where a real low-k film also has them inside, and often pores.", "slab's_band_edges_from_the_vacuum_eV": {"r²SCAN+rVV10": {"highest_filled": -7.73, "lowest_empty": -1.43}, "HSE06-D3(BJ)": {"highest_filled": -8.57, "lowest_empty": -1.24}}}}, "precursor_on_the_clean_surfaces": {"SiOCH": {"cell": "1.45 nm², 109 atoms before the gas, 1×1 k-points and 540 eV", "whole_molecule": {"shortest_distances_Å": {"its C to the face's H": 2.1}, "bader_charge_of_the_bound_molecule_e": 0.03, "binding_energy_eV": {"r²SCAN+rVV10": -0.84, "rev-vdW-DF2": -0.77, "optB88-vdW": -1.1, "HSE06-D3(BJ)": -0.97, "ωB97M-V": -0.9, "spread": "0.33 eV (39%)"}, "vibrations": "calculated", "desorption": {"log10_prefactor_per_second_at_250_C": 17.3, "log10_rate_constant_per_second": {"r²SCAN+rVV10": [8.6, 10.3, 11.4], "rev-vdW-DF2": [9.3, 10.9, 11.9], "optB88-vdW": [5.5, 7.8, 9.3], "HSE06-D3(BJ)": [7.0, 9.0, 10.3], "ωB97M-V": [7.8, 10.8]}}}, "fastest_reaction_by_r²SCAN+rVV10_at_250_C": {"equation": "O–H* + Ru(EtCp)₂ → O–Ru(EtCp)* + EtCpH", "doubts": ["Some of these results are doubtful; see the notes after them."], "sort": "exchange of its EtCp with the face's O–H", "lengths_at_its_top_Å": {"O–H, parting": 1.24, "H–C, forming": 1.35, "Ru–O, forming": 2.17}, "barrier_eV": {"r²SCAN+rVV10": 2.02, "rev-vdW-DF2": 1.98, "optB88-vdW": 1.91, "HSE06-D3(BJ)": 2.21, "ωB97M-V": 2.35, "spread": "0.44 eV (22%)"}, "top_eV": {"r²SCAN+rVV10": 1.18, "rev-vdW-DF2": 1.2, "HSE06-D3(BJ)": 1.24, "ωB97M-V": 1.44}, "desorption_barrier_of_the_by_product_eV": {"r²SCAN+rVV10": 1.73, "rev-vdW-DF2": 1.62, "optB88-vdW": 1.71, "HSE06-D3(BJ)": 1.57, "ωB97M-V": 1.57, "spread": "0.16 eV (9%)"}, "vibrations": "calculated", "log10_prefactor_per_second_at_250_C": 12.2, "notes_on_the_results": {"doubts": ["A stretch of its way has no located saddle, and a higher one may lie there."]}}, "log10_rate_of_the_fastest_reaction_per_site_per_second": {"r²SCAN+rVV10": [-18.6, -14.5, -11.5], "rev-vdW-DF2": [-17.8, -13.6, -10.9], "optB88-vdW": [-13.9, -10.6, -8.3], "HSE06-D3(BJ)": [-18.7, -14.3, -11.4], "ωB97M-V": [-19.5, -15.1, -12.5], "spread": [5.6, 4.2]}}}, "inhibitor_on_the_clean_surfaces": {"SiOCH": {"cell": "1.45 nm², 109 atoms before the gas, 1×1 k-points and 540 eV", "whole_molecule": {"shortest_distances_Å": {"its O to the face's H": 1.67}, "bader_charge_of_the_bound_molecule_e": 0.04, "binding_energy_eV": {"r²SCAN+rVV10": -0.84, "rev-vdW-DF2": -0.79, "optB88-vdW": -1.01, "HSE06-D3(BJ)": -0.89, "ωB97M-V": -0.87, "spread": "0.22 eV (26%)"}, "vibrations": "calculated", "desorption": {"log10_prefactor_per_second_at_250_C": 17.5, "log10_rate_constant_per_second": {"r²SCAN+rVV10": [8.8, 10.5, 11.6], "rev-vdW-DF2": [9.4, 11.0, 12.0], "optB88-vdW": [6.8, 8.9, 10.3], "HSE06-D3(BJ)": [8.2, 10.0, 11.2], "ωB97M-V": [8.5, 10.2, 11.4], "spread": [2.6, 2.1, 1.7]}}}, "fastest_reaction_by_r²SCAN+rVV10_at_250_C": {"equation": "OH* + Hacac → acac* + H₂O", "doubts": ["Its top is the highest structure on the lowest way through all that DFT's search calculated, and may be no true saddle.", "Some of these results are doubtful; see the notes after them."], "sort": "condensation of its O–H with the face's O–H group", "lengths_at_its_top_Å": {"O–H, parting": 2.33, "Si–O, parting": 2.37, "H–O, forming": 0.98, "Si–O, forming": 1.65}, "barrier_eV": {"r²SCAN+rVV10": 1.14, "rev-vdW-DF2": 1.24, "optB88-vdW": 1.19, "HSE06-D3(BJ)": 1.22, "ωB97M-V": 1.07, "spread": "0.17 eV (15%)"}, "top_eV": {"r²SCAN+rVV10": 0.29, "rev-vdW-DF2": 0.45, "optB88-vdW": 0.18, "HSE06-D3(BJ)": 0.33, "ωB97M-V": 0.2, "spread": "0.27 eV (93%)"}, "the_same_with_the_product_settled_to_a_lower_form_which_the_rates_do_not_use_eV": {"r²SCAN+rVV10": 0.0, "rev-vdW-DF2": 0.05, "optB88-vdW": -0.13, "HSE06-D3(BJ)": -0.03, "ωB97M-V": -0.12, "spread": "0.18 eV"}, "desorption_barrier_of_the_by_product_eV": {"r²SCAN+rVV10": 0.28, "rev-vdW-DF2": 0.21, "optB88-vdW": 0.26, "HSE06-D3(BJ)": 0.23, "ωB97M-V": 0.26, "spread": "0.07 eV (25%)"}, "vibrations": "calculated", "log10_prefactor_per_second_at_250_C": 11.7, "notes_on_the_results": {"doubts": ["An approximate top stands in for its transition state, so its rate is rough."]}}, "log10_rate_of_the_fastest_reaction_per_site_per_second": {"r²SCAN+rVV10": [-5.6, -4.7, -4.0], "rev-vdW-DF2": [-7.5, -6.2, -5.3], "optB88-vdW": [-4.3, -3.6], "HSE06-D3(BJ)": [-6.1, -5.0, -4.3], "ωB97M-V": [-4.4, -3.2]}, "other_reactions": [{"equation": "Hacac → acac* + H*, by O–H scission, opening one of the face's Si–O bonds", "r²SCAN+rVV10": {"reaction_energy_eV": -1.02}, "notes_on_the_results": {"doubts": ["A path with a saddle 0.10 eV lower was passed over, for its poorer product or its other stages."]}}]}}, "inhibitor_layers": {"oxidised Ru": {"form": "a layer of C₅H₇O₂ from Hacac, held by O–Ru bonds, in place of some of the face's OH (Hacac + OH* → C₅H₇O₂* + H₂O)", "doubts": ["Some of these results are doubtful; see the notes after them."], "molecules_in_the_cell": 4, "molecules_per_nm2": 2.5, "height_Å": 4.0, "bonds_to_the_face": {"O–Ru": {"for_each_molecule": 2.0, "mean_Å": 2.07}}, "hydrogen_bonds": {"the face's O–H to its O": {"for_each_molecule": 0.5, "mean_Å": 1.71}}, "share_of_the_face_hidden_from_above": 0.71, "widest_opening_from_above_Å": 3.9, "widest_opening_with_one_missing_Å": 6.7, "face's_protons_left_in_the_cell": {"O–H": 2}, "energy_of_adding_the_first_eV": {"r²SCAN+rVV10": -1.01, "rev-vdW-DF2": -0.79, "optB88-vdW": -0.96, "spread": "0.22 eV (22%)"}, "loss_by_heat": {"equation": "C₅H₇O₂* + H* → Hacac", "doubts": ["The step C₅H₇O₂* + H* → Hacac uses up a cell's 2 remaining acidic H, so by itself it can take at most 2 of its 4 molecules, and only thins the layer.", "Some of these results are doubtful; see the notes after them."], "top_eV": {"r²SCAN+rVV10": 2.3, "rev-vdW-DF2": 2.32, "optB88-vdW": 2.38, "spread": "0.08 eV (3%)"}, "reaction_energy_with_the_by_product_in_the_gas_eV": {"r²SCAN+rVV10": 2.88, "rev-vdW-DF2": 2.65, "optB88-vdW": 2.97, "spread": "0.32 eV (11%)"}, "vibrations": "calculated", "log10_rate_per_molecule_per_second": {"r²SCAN+rVV10": [-13.2, -7.1, -3.4], "rev-vdW-DF2": [-11.9, -6.9, -3.5], "optB88-vdW": [-14.3, -8.0, -4.1], "spread": [2.4, 1.1, 0.7]}, "notes_on_the_results": {"doubts": ["A stretch of its way has no located saddle, and a higher one may lie there.", "The layer is crowded, in that its weakest molecule gains 1.1 eV less than a lone one in r²SCAN+rVV10. Any one molecule's loss can relieve that, so a fast loss may only thin the layer."]}}, "loss_by_H₂": {"equation": "C₅H₇O₂* + H₂ → Hacac + H*", "doubts": ["Some of these results are doubtful; see the notes after them."], "top_eV": {"r²SCAN+rVV10": 1.3, "rev-vdW-DF2": 1.21, "optB88-vdW": 1.2, "spread": "0.10 eV (8%)"}, "note": "In r²SCAN+rVV10 its top is crossed far faster than this, and the rate is set by the escape of what leaves.", "reaction_energy_with_the_by_product_adsorbed_eV": {"r²SCAN+rVV10": 0.3, "rev-vdW-DF2": 0.3, "optB88-vdW": 0.34, "spread": "0.04 eV (13%)"}, "reaction_energy_with_the_by_product_in_the_gas_eV": {"r²SCAN+rVV10": 2.04, "rev-vdW-DF2": 1.62, "optB88-vdW": 1.92, "spread": "0.42 eV (21%)"}, "the_same_with_the_product_settled_to_a_lower_form_which_the_rates_do_not_use_eV": {"r²SCAN+rVV10": 1.35, "rev-vdW-DF2": 1.02, "optB88-vdW": 1.35, "spread": "0.33 eV (24%)"}, "vibrations": "calculated", "notes_on_the_results": {"doubts": ["The layer is crowded, in that its weakest molecule gains 1.1 eV less than a lone one in r²SCAN+rVV10. Any one molecule's loss can relieve that, so a fast loss may only thin the layer."]}}, "notes_on_the_results": {"doubts": ["Its first molecule's energy is -1.01 eV in r²SCAN+rVV10, where the separate calculation of its reactions on the clean face gave -0.36, at another site or in another pose or cell."]}}, "SiOCH": {"form": "a layer of C₅H₇O₂ from Hacac, held by O–Si bonds, in place of some of the face's OH (Hacac + OH* → C₅H₇O₂* + H₂O)", "doubts": ["Some of these results are doubtful; see the notes after them."], "molecules_in_the_cell": 1, "molecules_per_nm2": 0.7, "height_Å": 2.1, "bonds_to_the_face": {"O–Si": {"for_each_molecule": 2.0, "mean_Å": 1.8}}, "share_of_the_face_hidden_from_above": 0.25, "widest_opening_from_above_Å": 8.6, "face's_protons_left_in_the_cell": {"O–H": 1}, "energy_of_adding_the_first_eV": {"r²SCAN+rVV10": 0.0, "rev-vdW-DF2": 0.04, "optB88-vdW": -0.14, "HSE06-D3(BJ)": -0.03, "ωB97M-V": -0.12, "spread": "0.18 eV"}, "notes_on_the_results": {"doubts": ["By r²SCAN+rVV10 this form wouldn't be taken up in 100 s at 100 Pa and then stay for a second, between 100 and 300 °C, so the layer may not form.", "The layer that we call full hides 25% of the face, not counting the face's own groups, and has an opening 8.6 Å wide. Molecules in another form might fill that."]}}}, "precursor_on_a_full_layer": {"oxidised Ru": {"not_searched": ["The clean face's reaction Ru(EtCp)₂ → Ru(EtCp)* + EtCp* wasn't searched here.", "The products of scission of one of its C–H bonds didn't keep their bonds as DFT relaxed them.", "The products of an attack at the O that anchors the inhibitor, with a ligand going to the face's Ru didn't keep their bonds as DFT relaxed them."], "whole_molecule": {"shortest_distances_Å": {"its H to the face's O": 2.35}, "height_of_its_Ru_above_the_undisturbed_layer's_highest_heavy_atom_Å": -0.5, "bader_charge_of_the_bound_molecule_e": 0.08, "binding_energy_eV": {"r²SCAN+rVV10": -1.37, "rev-vdW-DF2": -1.14, "optB88-vdW": -1.61, "spread": "0.47 eV (34%)"}, "vibrations": "estimated", "desorption": {"log10_prefactor_per_second_at_250_C": 18.2, "log10_rate_constant_per_second": {"r²SCAN+rVV10": [3.3, 6.2, 8.1], "rev-vdW-DF2": [6.0, 8.4, 9.9], "optB88-vdW": [0.4, 6.1]}}}, "fastest_reaction_by_r²SCAN+rVV10_at_250_C": {"equation": "O–H* + Ru(EtCp)₂ → O–Ru(EtCp)* + EtCpH", "doubts": ["Some of these results are doubtful; see the notes after them."], "sort": "exchange of its EtCp with the face's O–H", "lengths_at_its_top_Å": {"O–H, parting": 1.26, "H–C, forming": 1.31, "Ru–O, forming": 2.07}, "barrier_eV": {"r²SCAN+rVV10": 3.75, "rev-vdW-DF2": 3.61, "optB88-vdW": 3.54, "spread": "0.21 eV (6%)"}, "top_eV": {"r²SCAN+rVV10": 2.39, "rev-vdW-DF2": 2.48, "optB88-vdW": 1.93, "spread": "0.55 eV (23%)"}, "reaction_energy_with_the_by_product_in_the_gas_eV": {"r²SCAN+rVV10": 1.21, "rev-vdW-DF2": 1.39, "optB88-vdW": 1.02, "spread": "0.37 eV (31%)"}, "desorption_barrier_of_the_by_product_eV": "The products lie under 0.1 eV higher apart than where the path ended, which may be a strained state.", "vibrations": "estimated", "log10_prefactor_per_second_at_250_C": 12.1, "notes_on_the_results": {"doubts": ["Other bonds changed too, or an inhibitor was pushed up, and the energies include that."]}}, "log10_rate_of_the_fastest_reaction_per_site_per_second": {"r²SCAN+rVV10": [-31.2, -25.0, -21.3], "rev-vdW-DF2": [-31.4, -25.8, -22.0], "optB88-vdW": [-28.7, -21.1, -17.6], "spread": [2.7, 4.7, 4.4]}}, "SiOCH": "It wasn't calculated, since this layer isn't shown to stay at any of these temperatures, by any of the methods."}, "precursor_on_a_layer_with_one_molecule_missing": {"oxidised Ru": {"not_searched": ["The clean face's reaction Ru(EtCp)₂ → Ru(EtCp)* + EtCp* wasn't searched here."], "whole_molecule": {"shortest_distances_Å": {"its H to the face's Ru": 2.94}, "height_of_its_Ru_above_the_undisturbed_layer's_highest_heavy_atom_Å": -0.6, "bader_charge_of_the_bound_molecule_e": 0.04, "binding_energy_eV": {"r²SCAN+rVV10": -1.29, "rev-vdW-DF2": -1.11, "optB88-vdW": -1.54, "spread": "0.43 eV (33%)"}, "vibrations": "estimated", "desorption": {"log10_prefactor_per_second_at_250_C": 18.2, "log10_rate_constant_per_second": {"r²SCAN+rVV10": [4.2, 6.9, 8.7], "rev-vdW-DF2": [6.4, 8.6, 10.2], "optB88-vdW": [1.2, 6.7]}}}, "fastest_reaction_by_r²SCAN+rVV10_at_250_C": {"equation": "Ru(EtCp)₂ → C₁₄H₁₇Ru* + H*, by C–H scission", "doubts": ["Some of these results are doubtful; see the notes after them."], "sort": "scission of one of its C–H bonds", "lengths_at_its_top_Å": {"C–H, parting": 1.57, "H–O, forming": 1.17}, "barrier_eV": {"r²SCAN+rVV10": 1.91, "rev-vdW-DF2": 2.21, "optB88-vdW": 2.25, "spread": "0.34 eV (18%)"}, "reaction_energy_eV": {"r²SCAN+rVV10": -0.57, "rev-vdW-DF2": -0.13, "optB88-vdW": -0.53, "spread": "0.44 eV (77%)"}, "vibrations": "estimated", "log10_prefactor_per_second_at_250_C": 12.5, "notes_on_the_results": {"doubts": ["By r²SCAN+rVV10 at 250 °C its product mostly falls back, so its rate rests on the assumed further step, and would be higher if that is quicker.", "Other bonds changed too, or an inhibitor was pushed up, and the energies include that."]}}}, "SiOCH": "It wasn't calculated, since this layer isn't shown to stay at any of these temperatures, by any of the methods."}, "comparison": {"about": "These are calculated steps on ideal slabs, and no forecast of whether or where a film grows, even where the methods agree. A rule that we built on such steps called 22 of 50 published cases of selective deposition rightly (44%), where always saying “no selectivity” gets 25. What follows comes from the same states as the rates above. The precursor's uptake is how often an empty site gains it for at least a second. Where the bound molecule stays that long, every collision is assumed to count, less any that a calculated saddle before that state turns back. Otherwise it's the collisions times the chance of its likeliest reaction that leaves its central atom there. It has a range where a product can fall back or carry that atom off, or where the whole molecule, if it ignored its neighbours, would fill most sites but leaves within a second, as the further step that uses that state up takes a second or no time. Where r²SCAN+rVV10 has a by-product leave within that second, its calculated exit is the further step, and gives no range. By our own criterion the inhibitor stays where a lone molecule takes the layer's form within 100 s at 100 Pa, and then can't return to the gas within a second. A form that loses an H to a metal, or an acidic one to a bare metallic nitride's N or a metal's adsorbed O (whose hop to the metal is assumed), stays instead unless it's over 0.2 eV uphill in free energy, with that H adsorbed or gone as H₂ at 0.1 Pa, and always where we lack the H's energy. The layer is then taken to be complete, unless heat removes one of its molecules, or takes one over the top of a scission on a metal (other than a β hydrogen's), within a second, which may only thin it, and the precursor then has no rate. Nor has it where a form that wouldn't last crosses such a top, or loses one of two fragments other than H, sooner than it returns to the gas. Otherwise, where no form stays the surface is taken to be clean, though a few molecules may still break there, and where only another form does, whose layer wasn't calculated, the precursor has no rate. A layer is full by our own cut-off on what a further molecule gains, and a missing molecule's site is as it was before the inhibitor came. Further bonds, cross-links and reactions of a molecule's leftover ligands are left out, and only a few sorts of loss were searched. A form that has given off a by-product is assumed not to return, though on a hydroxylated oxide it might, by taking a neighbouring OH's proton.", "the_inhibitor's_fate": {"oxidised Ru": {"r²SCAN+rVV10": ["stays", "stays", "stays"], "rev-vdW-DF2": ["stays", "stays", "stays"], "optB88-vdW": ["stays", "stays", "stays"]}, "SiOCH": {"r²SCAN+rVV10": ["reacts too slowly to stay", "reacts too slowly to stay", "reacts too slowly to stay"], "rev-vdW-DF2": ["reacts too slowly to stay", "reacts too slowly to stay", "reacts too slowly to stay"], "optB88-vdW": ["reacts too slowly to stay", "reacts too slowly to stay", "reacts too slowly to stay"], "HSE06-D3(BJ)": ["reacts too slowly to stay", "reacts too slowly to stay", "reacts too slowly to stay"], "ωB97M-V": ["reacts too slowly to stay", "reacts too slowly to stay", "reacts too slowly to stay"]}}, "log10_of_the_precursor's_uptake_on_oxidised Ru_over_that_on_SiOCH": {"without the inhibitor": {"r²SCAN+rVV10": ["18.7 to 22.7", 17.6, "12.0 to 14.4"], "rev-vdW-DF2": ["16.8 to 19.8", "13.3 to 15.1", "8.3 to 12.0"], "optB88-vdW": ["14.4 to 18.1", 13.7, "8.6 to 11.9"], "spread": [4.6, 4.3]}}, "at_250_C": {"the inhibitor": "By r²SCAN+rVV10, on oxidised Ru the inhibitor stays, and on SiOCH it reacts too slowly to stay. On SiOCH the inhibitor would react in about 10^4.7 s, so a longer dose or a slightly lower barrier would leave some of it. On SiOCH the inhibitor's own barrier is rough, as its top is no saddle.", "without the inhibitor": "By r²SCAN+rVV10, on oxidised Ru the precursor is taken up by reacting (Ru(EtCp)₂ → C₁₄H₁₇Ru* + H*, by C–H scission), at very roughly 10^3 s⁻¹. On oxidised Ru the top is approximate, so the rate is rough. On SiOCH the precursor is taken up by reacting (O–H* + Ru(EtCp)₂ → O–Ru(EtCp)* + EtCpH), at under 10^-10 s⁻¹. On SiOCH part of that reaction's way has no calculated top, so the rate may be too high. Its calculated uptake is at least tenfold faster on oxidised Ru by all 3 methods."}}, "run_times": {"about": "Measured hours of all the calculations that this pair draws on, most of which other records share. A card is a GPU.", "programs": ["dft", "dft", "PET-MAD-S 1.6.0", "PET-OMat-S 1.0.0", "dft-python", "dft-python", "simple-dftd3 1.7"], "r²SCAN+rVV10": {"core_hours": 5570.21, "card_hours": 9.48}, "rev-vdW-DF2": {"core_hours": 362.54}, "optB88-vdW": {"core_hours": 361.04}, "HSE06-D3(BJ)": {"core_hours": 3.81, "card_hours": 0.08}, "ωB97M-V": {"core_hours": 13.32, "card_hours": 0.19}, "searches, and other runs": {"core_hours": 2136.33, "card_hours": 0.22}}}